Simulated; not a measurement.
{"formula": "LiCrVO4", "space_group": "Imma", "property": "refractive index and optical absorption", "method": {"name": "r²SCAN+U by independent particles, moved to HSE06's gap, without excitons, local fields, phonons or spin–orbit coupling", "program": "dft", "known_error": "We have no test on magnets, and in our tests on 54 other crystals with direct gaps over 1.2 eV, it missed the refractive index measured below the gap by 3% on average."}, "notes": ["HSE06 can hold up moments and open a false gap in a compound that is really a metal, as many with one d electron or a mixed valence are.", "The onsets share the error of HSE06's gap. In our tests on 44 magnetic insulators of 3d metals, HSE06 missed the measured gap, mostly an edge of absorption, by 0.7 eV on average, and was usually too wide.", "The remaining notes are on the crystal's structure and ground state.", "In our tests on oxides, the gap in r²SCAN with a U missed measured ones by 0.5 eV on average, and was about as often too wide as too narrow.", "r²SCAN+U can choose the wrong magnetic order, or give one to a crystal that really has none."], "caution": "Some of these results are doubtful; see the notes after them.", "values": {"refractive_index_at_long_wavelengths": 2.14, "electronic_permittivity": 4.58, "refractive_index_at_589_nm": 2.22, "refractive_index_at_589_nm_by_polarisation": {"along a": 2.2, "along b": 2.13, "along c": 2.32}, "birefringence_at_long_wavelengths": 0.16, "birefringence_at_589_nm": 0.19, "abbe_number": null, "onset_of_direct_absorption_at_1_per_μm_eV": 2.8, "onset_above_band_gap_eV": 0.32, "onset_of_direct_absorption_at_10_per_μm_eV": 3.57, "direct_absorption_at_589_nm_per_μm": 0, "efficiency_of_an_ideal_solar_cell_0.5_μm_thick_by_direct_absorption_percent": 5.5}, "structure": {"cell": {"a": 5.883, "b": 5.889, "c": 8.125}, "sites": [["Li", "4e", 0, 0.25, 0.6248], ["Cr", "4a", 0, 0, 0], ["V", "4c", 0.25, 0.25, 0.25], ["O", "8h", 0, 0.0271, 0.243], ["O", "8i", 0.2277, 0.25, 0.0186]], "relaxed_in": "r²SCAN+U (U = 1 eV on Cr and 1 eV on V)", "starting_structure": "a calculated one from the Materials Project"}, "ground_state": {"method": "r²SCAN+U", "program": "dft", "energy_above_hull_meV_per_atom": 23, "magnetic_order": "antiferromagnetic", "kind_of_order_is_decided_in_this_method": false}, "notes_on_the_results": {"notes": ["Every transition is moved up by 1.55 eV, which makes the least direct gap 2.73 eV, as in HSE06. The band gap in HSE06 is 2.48 eV, and without phonons nothing is absorbed between the two.", "The transition across r²SCAN+U's least direct gap is forbidden or nearly so: its Kane energy 2|p|²/m is under 0.01 eV. No transition at that point up to 3.0 eV higher has a mean Kane energy of 1 eV.", "Some polarisation reaches 1 per μm at 2.77 eV, and at 3.40 eV all of them do, a spread of 0.63 eV. By axis, it is first reached at 2.80 eV along a, 2.84 eV along b and 2.78 eV along c. In between, the strongest absorption falls back to 1.5 per μm, at 3.30 eV.", "Up to 10 eV, the mean ε₂, smoothed by 0.1 eV, has peaks of 1.3 at 3.7 eV and 8.7 at 8.6 eV.", "The mean index rises by 0.0735 from 656 to 486 nm, for an Abbe number of 16.6, which doesn't count, since the crystal absorbs at or near those wavelengths.", "Sunlight (AM1.5G) offers 6.5 mA/cm² above the band gap of 2.48 eV, of which a film 500 nm thick on a mirror, with no reflection at its front, absorbs 2.8 by direct transitions. With only the radiative loss of a perfect absorber with that gap, a film's efficiency would be 5.5%. That is as uncertain as the absorption near the edge.", "The shift exceeds the gap that it corrects, so the strength of the absorption near the edge is uncertain. Where that absorption is strong, the index is uncertain too, even at long wavelengths. In a magnet one shift for all transitions is crude, and those within an ion's own shell, which colour many such crystals, are missing.", "The order of its spins splits polarisations that the given structure makes alike, so the spread of the onsets is unsure, and the birefringence may owe something to that order.", "The remaining notes are on the crystal's structure and ground state.", "The magnetic order is undecided, since the lowest states are too close to rank with confidence.", "In rougher runs, whose k-points may differ, another magnetic order lies only 2.8 meV per Cr or V atom above the one that is given, and has a gap in r²SCAN+U that is about 0.4 eV narrower."]}, "run_times": {"this_property": ["HSE06 single point with band energies (28 atoms, 24 k-points, bands at 5 k-points, spin-polarised): 2.8 min on 16 vCPUs (AMD EPYC).", "r²SCAN+U single point with independent-particle optics (28 atoms, 192 k-points, 217 bands, k·p interpolation between the k-points, spin-polarised): 8.0 min on 16 vCPUs (Intel Xeon).", "r²SCAN+U single point with independent-particle optics (28 atoms, 192 k-points, 1 k-point for the optics, 74 empty bands, spin-polarised): 8.2 min on 16 vCPUs (Intel Xeon).", "Together these used 5.1 vCPU-hours."]}}